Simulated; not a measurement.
{"formula": "TmAuSn", "space_group": "F-43m", "property": "Seebeck coefficient against doping and temperature", "of": {"carriers": "electrons"}, "method": {"name": "Boltzmann equation at a constant relaxation time, on HSE06's bands without spin–orbit coupling, as our own script fitted them to its levels and r²SCAN's", "program": "Our DFT code and BoltzTraP2 26.3.1", "known_error": "In our tests on five undoped semimetals at 300 K, it had the wrong sign in two, and missed the measured coefficients by 8 to 79 μV/K, while it gave another, Fe₂VAl, a false gap of about 1 eV. In later tests with our DFT code on ScAs and WSi₂, whose bands overlap by over 1 eV, it had the right signs, and missed their small coefficients by up to 7 μV/K. In our tests on 16 doped crystals with gaps under 1 eV in r²SCAN, it missed 66 measured coefficients by 20 μV/K in the median, and nine in ten by under 70. Those tests were with spin–orbit coupling."}, "notes": ["BoltzTraP2 interpolated the bands from 192 k-points that symmetry leaves distinct, and misses further points near the edges by about 2 meV.", "The undoped values hang on the gap, and the coefficient above all on the assumption that electrons and holes have the same relaxation time.", "Each mass is that of one parabolic band with as many electrons and the same conductivity or Seebeck coefficient. Those are of the electrons alone, and count the undoped crystal's own among them.", "While one sign of carrier conducts, the coefficient depends on how the relaxation time changes with energy, and not on its length. The second set of values has scattering in proportion to the density of states, which in doped crystals missed measurements by more, nearly always falling short, and sometimes had the wrong sign.", "The highest power factor is sought among the dopings of 10¹⁷ to 10²¹ per cm³ that give the coefficient the carriers' own sign, and leave the Fermi level within 0.5 eV of the gap.", "Doping only moves the Fermi level in the static crystal's bands, which is crude at 10²¹ per cm³. Phonon drag and polarons are left out, and whether the crystal can be so doped or so heated isn't calculated.", "The remaining notes are on the crystal's structure and ground state.", "Tm is calculated as trivalent, with its 4f electrons held in the core, so their moment and levels are left out. Its PAW file is pslibrary's, regenerated with an added f projector that was set by agreement with VASP.", "Tm's empty 4f level may really lie below the conduction band, and narrow the gap.", "In an intermetallic compound, boride, carbide or silicide of a transition metal, the gap in r²SCAN can be too wide as well as too narrow.", "With spin–orbit coupling a gap in r²SCAN is usually too narrow, so it needn't be nearer the real one than the gap without.", "The ground state's values with spin–orbit coupling are our DFT code's without it, plus the changes that VASP finds in r²SCAN, since our DFT code can't add it with our PAW files that hold 4f electrons in the core."], "values": {"net_doping_per_cm3": [1e+18, 1e+19, 1e+20, 1e+21], "seebeck_coefficient_microvolt_per_K": {"300 K": [-199, -311, -135, -31], "600 K": [-5, -94, -195, -61], "900 K": [0, -25, -167, -88]}, "seebeck_coefficient_with_scattering_by_density_of_states_microvolt_per_K": {"300 K": [-122, -273, -108, -17], "600 K": [35, -42, -158, -37], "900 K": [30, 11, -118, -56]}, "conductivity_over_relaxation_time_1e18_per_ohm_m_s": {"300 K": [0.17, 0.84, 8.2, 72], "600 K": [2.2, 2.3, 8.2, 71], "900 K": [6.6, 6.7, 9.9, 70]}, "undoped_seebeck_coefficient_microvolt_per_K": {"300 K": 17, "600 K": 5, "900 K": 3}, "undoped_seebeck_coefficient_with_scattering_by_density_of_states_microvolt_per_K": {"300 K": 84, "600 K": 44, "900 K": 32}, "undoped_conductivity_over_relaxation_time_1e18_per_ohm_m_s": {"300 K": 0.15, "600 K": 2.2, "900 K": 6.6}, "undoped_carriers_of_each_sign_per_cm3": {"300 K": 8.4e+17, "600 K": 1.3e+19, "900 K": 4.1e+19}, "fermi_level_above_the_conduction_band_bottom_eV": {"300 K": [-0.08, -0.03, 0.05, 0.31], "600 K": [-0.1, -0.08, 0.02, 0.3], "900 K": [-0.1, -0.09, -0.01, 0.29]}, "conductivity_mass_in_electron_masses": {"300 K": [0.34, 0.34, 0.34, 0.39], "600 K": [0.35, 0.35, 0.35, 0.39], "900 K": [0.36, 0.36, 0.37, 0.4]}, "seebeck_mass_in_electron_masses": {"300 K": [1.2, 1.2, 1.1, 1.0], "600 K": [1.1, 1.1, 1.1, 1.0], "900 K": [1.1, 1.1, 1.1, 1.0]}, "highest_power_factor_over_relaxation_time_1e10_W_per_m_K2_s": {"300 K": 15, "600 K": 36, "900 K": 60}, "doping_at_that_power_factor_per_cm3": {"300 K": 9e+19, "600 K": 2e+20, "900 K": 5e+20}, "seebeck_coefficient_at_that_power_factor_microvolt_per_K": {"300 K": -144, "600 K": -139, "900 K": -127}, "gap_of_these_bands_eV": 0.19}, "structure": {"cell": {"a": 6.619}, "sites": [["Tm", "4a", 0, 0, 0], ["Au", "4c", 0.25, 0.25, 0.25], ["Sn", "4b", 0.5, 0.5, 0.5]], "relaxed_in": "r²SCAN", "starting_structure": "a measured one from the Crystallography Open Database"}, "ground_state": {"method": "r²SCAN", "program": "our DFT code", "energy_above_hull_meV_per_atom": 0, "magnetic_order_without_4f_moments": "none"}, "notes_on_the_results": {"notes": ["The bands are r²SCAN's, corrected by a fit to HSE06's own levels at 58 k-points. Near the edges the fit misses a point that is left out of it by about 1 meV, on average.", "The bands have a gap of 0.19 eV, against a gap of 0.10 eV in r²SCAN. The 4f electrons of Tm are held in the core. That leaves out their moments, which would scatter the carriers, and their levels, which may lie in the gap and trap them.", "Within 0.3 eV of their bottom, the conduction bands have minima at X (3 valleys). Valleys with a barrier of under 15 meV between them count as one.", "These bands leave out spin–orbit coupling, which our DFT code can't give with the PAW files that we made to hold 4f in the core. It would change the coefficient wherever it splits or moves a band's edge. In VASP's r²SCAN, the bands have an overlap of 0.08 eV with it, and a gap of 0.09 eV without.", "The undoped crystal's own electrons and holes change the coefficient by 10 μV/K or more up to 10¹⁸ per cm³ at 300 K, up to 10²⁰ at 600 K and up to 10²⁰ at 900 K, and the second set's often at heavier doping and lower temperature too. Those values hang on the gap, and on giving electrons and holes the same relaxation time."]}, "run_times": {"this_property": ["Our DFT code, r²SCAN single point with band energies, 5 runs (3 atoms, 6×6×6 k-mesh): from 5 s (bands at 29 k-points) to 9 s (bands at 91 k-points) on 4 vCPUs (AMD EPYC), summing to 34 s.", "Gaussian-process model of a hybrid's correction to the bands, 3 runs: 1 to 2 s each on 4 vCPUs (AMD EPYC), summing to 4 s.", "Our DFT code, HSE06 single point with band energies, 2 runs (3 atoms, 5×5×5 k-mesh, light settings): 94 s (bands at 20 k-points) and 1.7 min (bands at 28 k-points) on 16 vCPUs (AMD EPYC).", "BoltzTraP2, band interpolation and Boltzmann transport (3 atoms, 4 bands, 192 irreducible k-points): 15 s on 4 vCPUs (AMD EPYC).", "BoltzTraP2, band interpolation and search for valleys (3 atoms, 4 bands, 192 irreducible k-points): 18 s on 4 vCPUs (AMD EPYC).", "Together these used 57 vCPU-minutes."]}}